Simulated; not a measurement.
{"material": "Fm-3m TiC(100) on Cmcm TiSi₂(010)", "family": "joints between two conductors", "design": {"substrate": "TiSi2 Cmcm", "film": "TiC", "fit": 1}, "method": "One abrupt interface between two stoichiometric slabs in vacuum, at 0 K, with the film strained to the substrate. Indices are on the axes of each space group's standard setting. Each crystal was relaxed beforehand in r²SCAN+rVV10 in VASP. The learned potential PET-MAD ranked its faces and endings, and with D3 chose the arrangement, and but for magnetic metals and some other magnets set the film's thinning and inner displacements and each slab's far face, which DFT holds as they are. r²SCAN+rVV10 in our DFT code (PAW, 480 eV, dipole correction) relaxed up to 6 Å on each side of the interface, and the same atoms of each slab alone, for up to three pairs of endings. The values are those of the pair with the highest work of separation less the cost of its two cuts, which is the potential's less what the bare slabs gain in DFT.", "check_against_measurements": {"summary": "The works were compared with published values for 30 pairs. The 6 pairs of solid elements, whose values rest on estimated surface energies, were 0.27 J/m² off (root mean square), but the 24 of a metal on a carbide, nitride or boride, mostly measured as liquid drops and then raised by 28% (the median by which the solid metals' calculated surface energies exceed their liquids' measured surface tensions), were 1.3 J/m² too high on average, and their differences hardly beat predicting none (1.15 against 1.26 J/m²). The work functions of 41 faces, nearly all of elements, were 0.31 eV off, and 0.11 eV too low on average. Works between other compounds, and the distance, are unchecked. About a fifth of the library was added after this comparison: most of its magnets, ordered alloys and semimetals, every crystal of over 24 atoms, and those with Pr, Nd or a noble gas.", "properties": {"work of separation": {"bar": "missed, with an error in a change of 1.18 J/m², against a bar of 0.45 and 1.44 for predicting no change", "least_change_taken_as_resolved": "1.45 J/m²"}, "contact potential": {"bar": "missed, with an error in a change of 0.41 eV, against a bar of 0.30 and 0.82 for predicting no change", "least_change_taken_as_resolved": "0.45 eV"}}}, "warnings": ["Nothing tests how far the two crystals would react in time, or whether this interface could be grown. Other faces, endings or oxygen contents can give very different values."], "substrate": {"formula": "TiSi2", "space_group": "Cmcm", "lattice_lengths_A": [3.522, 13.501, 3.563], "face": "(010)", "cells_in_the_ending": 1, "outer_planes_before_relaxing": "Ti, Si at 0.6 Å, Si at 2.2 Å, Ti at 2.8 Å", "on_the_relaxed_bare_face": "each element's outermost atom lies at a depth of 0.0 Å for Si and 0.1 Å for Ti", "bare_work_function_eV": 3.81}, "film": {"formula": "TiC", "space_group": "Fm-3m", "lattice_lengths_A": [4.326, 4.326, 4.326], "face": "(100)", "cells_in_the_ending": 1, "outer_planes_before_relaxing": "TiC, TiC at 2.2 Å", "on_the_relaxed_bare_face": "each element's outermost atom lies at a depth of 0.0 Å for C and 0.1 Å for Ti", "note": "The lattice lengths are the unstrained crystal's, and the bare levels the strained film's.", "bare_work_function_eV": 4.67}, "fit": "5 cells of TiC(100) on 4 of TiSi₂(010), with [031] along [100], in 50.2 Å² and 108 atoms; the film is strained by +4.2% and +3.0% in the plane and −1.5% along its normal", "values": {"work_of_separation_J_per_m2": 2.85, "shortest_distance_across_A": 1.86, "contact_potential_eV": 0.87}, "standard_errors": {}, "definitions": {"work_of_separation_J_per_m2": "The energy to part the interface into two relaxed slabs, with the film still strained.", "shortest_distance_across_A": "The shortest distance between an atom of the substrate and one of the film.", "contact_potential_eV": "The film's work function less the substrate's, on the bare faces that join."}, "search": ["the learned potential PET-MAD, with D3's dispersion, relaxed 30 placings of 3 pairs of endings, and has a work of separation of 3.45 J/m² for this one", "TiSi₂ ends, before relaxing and in one cell of its face, in Ti, Si at 0.6 Å, Si at 2.2 Å, Ti at 2.8 Å", "TiC ends, before relaxing and in one cell of its face, in TiC, TiC at 2.2 Å"], "other_endings": ["in the same DFT with TiSi₂ ending in Si, Ti at 0.6 Å, Si₂ at 2.6 Å, which ranks 0.14 J/m² behind: contact potential +0.46 eV and work of separation 2.55 J/m², with a bare work function of 4.22 eV for TiSi₂ and C–Si nearest across (its joined cell's furthest atom, of Si, moved 0.74 Å)", "in the same DFT with TiSi₂ ending in Si₂, Ti at 2.0 Å, Si at 2.6 Å, which ranks 0.55 J/m² behind: contact potential −0.63 eV and work of separation 2.25 J/m², with a bare work function of 5.30 eV for TiSi₂ and C–Si nearest across (its joined cell's furthest atom, of Si, moved 0.75 Å)"], "bonding": "shortest distance across 1.86 Å (C–Si, the film's atom first); contacts within 1.17 times their covalent radii and 0.7 Å of both atoms' shortest: C–Si 2.0 per nm² at 1.86 Å, C–Ti 8.0 per nm² at 2.28–2.30 Å, Ti–Ti 8.0 per nm² at 2.73–2.74 Å, Ti–Si 2.0 per nm² at 2.81 Å", "structure": {"cell_A": [[7.045, 0.0, 0.0], [0.0, 7.127, 0.0], [0.0, 0.0, 38.4]], "symbols": "Si Si Ti Si Si Ti Si Si Ti Si Si Ti Si Si Ti Si Si Ti Si Si Ti Si Si Ti Si Si Ti Si Si Ti Si Si Ti Si Si Ti Si Si Ti Si Si Ti Si Si Ti Si Si Ti Ti C Ti C Ti C Ti C Ti C Ti C Ti C Ti C Ti C Ti C Ti C Ti C Ti C Ti C Ti C Ti C Ti C Ti C Ti C Ti C Ti C Ti C Ti C Ti C Ti C Ti C Ti C Ti C Ti C Ti C", "substrate_atoms": 48, "positions_from_the_learned_potential_A": [[7.04, 0.89, 7.07], [1.76, 2.68, 7.09], [1.76, 0.89, 9.1], [7.04, 2.67, 9.59], [3.52, 0.89, 11.21], [1.76, 2.67, 11.83], [1.76, 0.89, 13.76], [7.04, 2.68, 13.82], [0.02, 0.88, 15.74], [1.76, 2.67, 16.34], [1.76, 0.89, 17.91], [3.57, 2.83, 18.49], [7.04, 4.46, 7.07], [1.76, 6.24, 7.09], [1.76, 4.46, 9.1], [7.04, 6.24, 9.59], [3.52, 4.45, 11.21], [1.76, 6.24, 11.83], [1.76, 4.46, 13.79], [7.04, 6.23, 13.81], [7.0, 4.45, 15.79], [1.76, 6.23, 16.34], [1.75, 4.45, 17.89], [3.38, 6.29, 18.48], [3.52, 0.89, 7.07], [5.28, 2.68, 7.09], [5.28, 0.89, 9.1], [3.52, 2.67, 9.59], [7.04, 0.89, 11.21], [5.28, 2.67, 11.83], [5.28, 0.89, 13.78], [3.53, 2.68, 13.81], [3.5, 0.91, 15.74], [5.31, 2.5, 16.57], [5.27, 0.89, 19.01], [0.14, 2.6, 18.5], [3.52, 4.46, 7.07], [5.28, 6.24, 7.09], [5.28, 4.46, 9.1], [3.52, 6.24, 9.59], [7.04, 4.45, 11.21], [5.28, 6.24, 11.83], [5.28, 4.46, 13.79], [3.53, 6.24, 13.82], [3.56, 4.46, 15.79], [5.25, 6.4, 16.57], [5.28, 4.45, 17.92], [6.99, 6.09, 18.5], [2.44, 6.6, 31.24], [3.14, 1.61, 31.33], [3.14, 1.61, 29.19], [2.44, 6.6, 29.2], [2.44, 6.6, 27.07], [3.14, 1.61, 27.07], [3.13, 1.61, 24.94], [2.44, 6.59, 24.92], [2.45, 6.57, 22.79], [3.12, 1.59, 22.81], [3.14, 1.51, 20.81], [2.55, 6.56, 20.56], [3.85, 3.75, 31.24], [4.55, 5.89, 31.33], [4.55, 5.89, 29.19], [3.85, 3.75, 29.2], [3.85, 3.75, 27.07], [4.55, 5.89, 27.07], [4.55, 5.88, 24.95], [3.84, 3.75, 24.92], [3.81, 3.74, 22.79], [4.57, 5.86, 22.82], [4.65, 5.89, 20.82], [3.81, 3.63, 20.56], [6.66, 5.17, 31.24], [0.32, 0.19, 31.33], [0.32, 0.19, 29.19], [6.66, 5.17, 29.2], [6.66, 5.17, 27.07], [0.33, 0.18, 27.07], [0.34, 0.18, 24.95], [6.67, 5.18, 24.92], [6.7, 5.19, 22.79], [0.34, 0.2, 22.82], [0.31, 0.29, 20.82], [6.71, 5.29, 20.57], [1.03, 2.32, 31.24], [1.73, 4.46, 31.33], [1.73, 4.46, 29.19], [1.03, 2.32, 29.2], [1.03, 2.32, 27.07], [1.73, 4.46, 27.07], [1.73, 4.46, 24.93], [1.02, 2.33, 24.92], [1.01, 2.36, 22.79], [1.73, 4.46, 22.75], [1.74, 4.46, 20.63], [0.91, 2.36, 20.57], [5.26, 0.9, 31.24], [5.96, 3.04, 31.33], [5.96, 3.04, 29.19], [5.25, 0.9, 29.2], [5.25, 0.9, 27.07], [5.96, 3.03, 27.07], [5.96, 3.05, 24.94], [5.25, 0.9, 24.97], [5.25, 0.9, 22.89], [5.94, 3.06, 22.82], [5.86, 3.03, 20.82], [5.25, 0.9, 20.89]], "relaxed_positions_A": [[7.04, 0.89, 7.07], [1.76, 2.68, 7.09], [1.76, 0.89, 9.1], [7.04, 2.67, 9.59], [3.52, 0.89, 11.21], [1.76, 2.67, 11.83], [1.76, 0.89, 13.78], [7.04, 2.67, 13.82], [0.04, 0.88, 15.76], [1.77, 2.68, 16.36], [1.76, 0.89, 17.93], [3.56, 2.81, 18.52], [7.04, 4.46, 7.07], [1.76, 6.24, 7.09], [1.76, 4.46, 9.1], [7.04, 6.24, 9.59], [3.52, 4.45, 11.21], [1.76, 6.24, 11.83], [1.76, 4.45, 13.8], [7.04, 6.23, 13.82], [6.99, 4.45, 15.81], [1.74, 6.22, 16.37], [1.75, 4.45, 17.92], [3.39, 6.3, 18.51], [3.52, 0.89, 7.07], [5.28, 2.68, 7.09], [5.28, 0.89, 9.1], [3.52, 2.67, 9.59], [7.04, 0.89, 11.21], [5.28, 2.67, 11.83], [5.28, 0.89, 13.8], [3.53, 2.68, 13.82], [3.48, 0.9, 15.76], [5.3, 2.5, 16.59], [5.27, 0.89, 19.1], [0.13, 2.61, 18.52], [3.52, 4.46, 7.07], [5.28, 6.24, 7.09], [5.28, 4.46, 9.1], [3.52, 6.24, 9.59], [7.04, 4.45, 11.21], [5.28, 6.24, 11.83], [5.28, 4.45, 13.8], [3.53, 6.23, 13.82], [3.58, 4.46, 15.81], [5.26, 6.4, 16.59], [5.28, 4.45, 17.92], [7.0, 6.11, 18.52], [2.44, 6.6, 31.33], [3.15, 1.61, 31.42], [3.15, 1.61, 29.28], [2.44, 6.6, 29.29], [2.44, 6.6, 27.16], [3.15, 1.61, 27.17], [3.14, 1.61, 25.04], [2.45, 6.59, 25.01], [2.44, 6.57, 22.91], [3.12, 1.6, 22.9], [3.15, 1.51, 20.89], [2.56, 6.56, 20.63], [3.85, 3.75, 31.33], [4.56, 5.88, 31.42], [4.55, 5.89, 29.28], [3.85, 3.74, 29.29], [3.85, 3.75, 27.16], [4.56, 5.88, 27.17], [4.55, 5.88, 25.05], [3.84, 3.74, 25.01], [3.82, 3.74, 22.91], [4.57, 5.86, 22.9], [4.64, 5.89, 20.9], [3.82, 3.62, 20.63], [6.67, 5.17, 31.33], [0.33, 0.18, 31.42], [0.33, 0.18, 29.28], [6.67, 5.17, 29.29], [6.67, 5.17, 27.16], [0.33, 0.18, 27.17], [0.33, 0.18, 25.04], [6.68, 5.18, 25.01], [6.7, 5.17, 22.91], [0.36, 0.19, 22.91], [0.32, 0.27, 20.9], [6.71, 5.3, 20.64], [1.03, 2.32, 31.33], [1.74, 4.46, 31.42], [1.74, 4.46, 29.28], [1.03, 2.32, 29.29], [1.03, 2.32, 27.16], [1.74, 4.46, 27.17], [1.74, 4.46, 25.04], [1.03, 2.33, 25.01], [1.03, 2.35, 22.91], [1.74, 4.46, 22.84], [1.74, 4.46, 20.72], [0.91, 2.36, 20.64], [5.26, 0.89, 31.33], [5.96, 3.03, 31.42], [5.96, 3.03, 29.28], [5.26, 0.89, 29.29], [5.26, 0.9, 27.16], [5.97, 3.03, 27.17], [5.97, 3.04, 25.05], [5.26, 0.9, 25.05], [5.26, 0.9, 22.97], [5.95, 3.06, 22.9], [5.88, 3.02, 20.9], [5.26, 0.89, 20.96]], "largest_force_eV_per_A": 0.028}, "run_times": ["structure search with the learned potential PET-MAD and D3 (108 atoms): 213 s on 16 vCPUs (AMD EPYC).", "r²SCAN+rVV10 relaxation of a slab in our DFT code, 7 runs (48 to 108 atoms): 47 to 117 s each on 16 vCPUs (AMD EPYC, Intel Xeon).", "r²SCAN+rVV10 single point of a slab in our DFT code, 7 runs (48 to 108 atoms): 43 to 278 s each on 16 vCPUs (AMD EPYC, Intel Xeon)."]}